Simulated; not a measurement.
{"formula": "GdErO2Br2", "space_group": "P4mm", "property": "relaxed structure and formation energy", "method": {"name": "r²SCAN+rVV10", "program": "our DFT code", "known_error": "On layered crystals in our tests, it missed measured formation enthalpies by 0.08 eV per atom and volumes by 1.9% on average. Its competing phases and elements may have used any of our builds. Put on one zero, their energies agreed within 0.13 meV per atom in nine of ten, but about one magnetic run in fifty ended in another state."}, "notes": ["The hull is built from a list of measured and predicted phases of these elements, in the same method. Most of those were relaxed by a learned potential and then loosely by DFT, which in a few left the potential's cell as it was.", "A label such as Br1 counts that element's sites, in the structure's order.", "Our list of phases has no other structure of this formula, so none was compared.", "Er is calculated as trivalent, with its 4f electrons held in the core, so their moment and levels are left out. Its PAW file is pslibrary's, regenerated with an added f projector that was set by agreement with VASP.", "Holding 4f in the core leaves false steps in formation energy from one lanthanide to the next. In our tests against measurement, and relative to La₂O₃, the sesquioxides in plain r²SCAN are bound too weakly by 0.4 eV for each Pr, 0.25 for Nd and 0.1 for Sm, and too strongly by up to 0.1 for Tb to Er and 0.2 for Tm. Gd's and Lu's, with 4f in the valence, are 0.15 and 0.2 too weak on that scale. The steps are smaller in alloys. The energy above the hull mostly cancels these steps. A frozen 4f shell overstates the lanthanides' contraction. In our r²SCAN tests against measured cells, insulators' volumes were typically 2% too large with Pr or Nd and 1 to 2% too small with Dy to Tm, against 0.5% too large with Y, La or Lu.", "Its gap is called direct or indirect in the zone of the magnetic cell, which is twice as large as the crystal's primitive cell and folds its bands.", "The gap in r²SCAN+rVV10 is usually too narrow, but the 4f levels that are left out, above all Pr's and Tb's, can really lie inside a wide gap, and make the real one narrower still.", "r²SCAN+rVV10 can choose the wrong magnetic order, or give one to a crystal that really has none."], "structure": {"cell": {"a": 3.826, "c": 8.199}, "sites": [["Gd", "1a", 0, 0, 0], ["Er", "1b", 0.5, 0.5, 0.2777], ["O", "2c", 0.5, 0, 0.1452], ["Br", "1a", 0, 0, 0.476], ["Br", "1b", 0.5, 0.5, 0.8044]], "relaxed_in": "r²SCAN+rVV10", "before_relaxation": {"source": "a calculated one from the Open Quantum Materials Database", "space_group": "P4mm", "cell": {"a": 3.829, "c": 8.635}, "sites": [["Gd", "1a", 0, 0, 0], ["Er", "1b", 0.5, 0.5, 0.2655], ["O", "2c", 0.5, 0, 0.1371], ["Br", "1a", 0, 0, 0.4588], ["Br", "1b", 0.5, 0.5, 0.8079]]}}, "values": {"formation_energy_eV_per_atom": -3.262, "energy_above_hull_meV_per_atom": 5, "band_gap_eV": 4.46, "gap_is_direct": false, "least_direct_gap_eV": 4.49, "density_g_per_cm3": 7.14, "volume_Å3_per_atom": 20.01, "magnetic_order_without_the_4f_moments_of_Er": "antiferromagnetic", "kind_of_order_is_decided_in_this_method": true, "net_moment_without_the_4f_moments_of_Er_μB_per_formula_unit": 0.0, "dimensions_of_bonding": 2, "is_polar": true, "nearest_neighbours_Å": {"Er–O": 2.2, "Gd–O": 2.25, "Gd–Br": 3.15, "Er–Br": 3.16}, "neighbours": {"Gd": "4 O at 2.25 Å and 4 Br at 3.15 Å [GdO₄Br₄ square antiprism; 1 more Br at 3.90 Å]", "Er": "4 O at 2.20 Å and 4 Br at 3.16 Å [1 more Br at 3.88 Å]", "O": "2 Er at 2.20 Å and 2 Gd at 2.25 Å", "Br1": "4 Er at 3.16 Å", "Br2": "4 Gd at 3.15 Å"}, "shortest_distances_of_other_pairs_Å": {"Gd–Er": 3.54, "Gd–Gd": 3.83, "Er–Er": 3.83}, "lowest_mixture_of_other_formulas": [{"formula": "ErOBr", "space_group": "P4/nmm", "share_of_atoms": 0.5, "formation_energy_eV_per_atom": -3.317, "structure_is_from": "the Materials Project"}, {"formula": "GdOBr", "space_group": "P4/nmm", "share_of_atoms": 0.5, "formation_energy_eV_per_atom": -3.216, "structure_is_from": "the Materials Project"}], "energy_above_that_mixture_meV_per_atom": 5}, "notes_on_the_results": {"notes": ["DFT reaches this structure both by itself and after a learned potential has taken the relaxation's first steps. No distortion of lower symmetry was looked for, except any that an order of spins or orbitals brings, so the crystal may be unstable against one.", "Through its 4 O and 4 Br, Gd shares faces with 4 Gd, edges with 4 Er, and corners with 4 Gd. Through its 4 O and 4 Br, Er shares faces with 4 Er, edges with 4 Gd, and corners with 4 Er.", "The strongest bonds, judged by their lengths, form layers, and the shortest contact between those is Br–Br at 3.82 Å.", "The formation energy is relative to ferromagnetic hcp Gd, hcp Er (taken without spin, though weak 5d moments would lower that metal by about 20 meV per atom in r²SCAN with 4f frozen), O₂ molecules and solid Br₂."]}, "run_times": {"relaxation_and_ground_state": ["The learned potential PET-OMat, first guess at the structure, which DFT may not use (6 atoms): 33 s on 4 vCPUs (Intel Xeon).", "Our DFT code, r²SCAN+rVV10 single point, 9 runs (spin-polarised): from 11 s (6 atoms, 72 k-points) to 23 s (12 atoms, 32 k-points, light settings) on 4 vCPUs (Intel Xeon), summing to 2.5 min.", "Our DFT code, r²SCAN+rVV10 relaxation, 3 runs (6 atoms, spin-polarised): from 18 s (72 k-points, 2 steps) to 45 s (72 k-points, 8 steps) on 4 vCPUs (Intel Xeon), summing to 93 s.", "Our DFT code, r²SCAN+rVV10 relaxation, 3 runs (spin-polarised, 2 steps): from 12 s (6 atoms, 300 k-points) to 19 s (12 atoms, 150 k-points) on 16 vCPUs (Intel Xeon), summing to 44 s.", "Our DFT code, r²SCAN+rVV10 single point with band energies, 2 runs (12 atoms, 150 k-points, spin-polarised): 17 s (bands at 13 k-points) and 19 s (bands at 45 k-points) on 16 vCPUs (Intel Xeon).", "Together these used 40 vCPU-minutes."]}}